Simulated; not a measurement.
{"formula": "K2LiIF6", "space_group": "P-1", "property": "electric field gradients and quadrupole couplings", "method": {"name": "r²SCAN", "program": "dft", "known_error": "In our tests on 74 crystals, 83 quadrupole couplings of various elements lay typically 10% from the measured ones, and within 25% four times in five, though small ones can be far off."}, "notes": ["The gradients are for atoms at rest. Vzz is the tensor's principal value of largest size. A coupling is the size of eQVzz/h, for the isotope's tabulated quadrupole moment Q (Stone, IAEA, INDC(NDS)-0833, 2021). A site's number counts its element's sites in the structure's order.", "Spin–orbit coupling is left out, which can move the gradients at and beside I. In our tests it moved some heavy elements' by next to nothing, and Bi's in Bi₂Se₃ by over half.", "The remaining notes are on the crystal's structure and ground state.", "The gap of a halide in r²SCAN is typically 25 to 35% too narrow, by our tests."], "caution": "The crystal's structure or ground state is in some doubt; see the notes after the results.", "structure": {"cell": {"a": 4.956, "b": 6.243, "c": 6.477, "alpha": 111.16, "beta": 91.2, "gamma": 108.92}, "sites": [["K", "2i", 0.2662, 0.5643, 0.8149], ["Li", "1a", 0, 0, 0], ["I", "1f", 0.5, 0, 0.5], ["F", "2i", 0.1055, 0.8041, 0.5446], ["F", "2i", 0.1887, 0.3206, 0.0665], ["F", "2i", 0.3525, 0.9766, 0.1945]], "relaxed_in": "r²SCAN", "starting_structure": "a calculated one from the Alexandria database"}, "values": {"sites": {"K": {"Vzz_1e21_V_per_m2": -2.33, "asymmetry": 0.61, "isotope": "39K", "quadrupole_coupling_size_MHz": 3.39, "highest_NQR_line_MHz": 1.8}, "Li": {"Vzz_1e21_V_per_m2": -0.54, "asymmetry": 0.34, "isotope": "7Li", "quadrupole_coupling_size_MHz": 0.526, "highest_NQR_line_MHz": 0.268}, "I": {"Vzz_1e21_V_per_m2": -219, "asymmetry": 0.02, "Vzz_axis": "at 90° to its shortest bond (to F)", "isotope": "127I", "quadrupole_coupling_size_MHz": 3639, "highest_NQR_line_MHz": 1092}, "F1": {"Vzz_1e21_V_per_m2": 14.9, "asymmetry": 0.34}, "F2": {"Vzz_1e21_V_per_m2": -1.19, "asymmetry": 0.74}, "F3": {"Vzz_1e21_V_per_m2": 15.3, "asymmetry": 0.28}}}, "ground_state": {"method": "r²SCAN", "program": "dft", "energy_above_hull_meV_per_atom": 83, "magnetic_order": "none"}, "notes_on_the_results": {"notes": ["By Löwdin's projections, I's p orbital along the axis of Vzz holds 1.97 electrons, and the two across it 0.67 each on average. These counts move charge from anions to cations, so they compare only between sites with like neighbours, and to about 0.03 electron. In our tests such counts followed large changes of a gradient, but not always those of about 10%.", "The remaining notes are on the crystal's structure and ground state.", "The crystal's relaxation moved far from the starting structure."]}, "run_times": {"this_property": ["r²SCAN single point with electric field gradients (10 atoms, 240 k-points): 9 s on 16 vCPUs (Intel Xeon).", "r²SCAN single point (10 atoms, 240 k-points): 16 s on 16 vCPUs (Intel Xeon).", "Together these used 6.7 vCPU-minutes."]}}